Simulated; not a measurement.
{"formula": "YNi4As2", "space_group": "R-3m", "property": "plasma frequency and Fermi velocity", "method": {"name": "r²SCAN", "program": "The DFT code and BoltzTraP2 26.3.1", "known_error": "In our tests on 28 metals, its plasma frequencies missed the measured ones by 13% in the median and were mostly too high, most of all in the magnets Fe and FeSn, at 1.7 and 2.6 times the measured."}, "notes": ["BoltzTraP2 interpolated the bands from 12546 irreducible k-points. The sums over the Fermi surface are at 300 K, without spin–orbit coupling. The plasma frequency is Drude's, unscreened. All electrons are taken to have one mean free path λ, which isn't calculated. Correlations that make electrons heavier are left out."], "structure": {"cell": {"a": 3.975, "c": 21.864}, "sites": [["Y", "3a", 0, 0, 0], ["Ni", "6c", 0, 0, 0.1426], ["Ni", "6c", 0, 0, 0.4375], ["As", "6c", 0, 0, 0.2494]], "relaxed_in": "r²SCAN", "starting_structure": "a calculated one from the Alexandria database"}, "values": {"plasma_frequency_eV": 3.99, "rms_fermi_velocity_1e5_m_per_s": 4.03, "resistivity_times_mean_free_path_1e-16_ohm_m2": 12.9, "lowest_plasma_frequency_eV": 1.99, "highest_plasma_frequency_eV": 4.68, "resistivity_times_mean_free_path_along_best_axis_1e-16_ohm_m2": 9.27, "resistivity_times_mean_free_path_along_worst_axis_1e-16_ohm_m2": 56.8}, "ground_state": {"method": "r²SCAN", "program": "dft", "energy_above_hull_meV_per_atom": 65, "magnetic_order": "none"}, "notes_on_the_results": {"notes": ["The plasma frequency is 4.68 eV in the ab plane and 1.99 along c, with a root mean square of 3.99. On their own k-mesh, these sums have 0.53 states per eV and atom at the Fermi level.", "The resistivity times λ is 9.27 × 10⁻¹⁶ Ω m² in the ab plane and 56.8 along c, with a harmonic mean of 12.9.", "The remaining notes are on the crystal's structure and ground state.", "Another structure of this formula, one from the Materials Project in space group P4_2/mnm, lies 56 meV per atom below the crystal."]}, "run_times": {"this_property": ["r²SCAN single point with band energies, 2 runs (7 atoms, 500 k-points): 23 s (bands at 98 k-points) and 29 s (bands at 264 k-points) on 4 vCPUs (Intel Xeon).", "r²SCAN single point with band energies, 18 runs (7 atoms, 500 k-points): from 8 s (bands at 320 k-points) to 49 s (bands at 1,572 k-points) on 16 vCPUs, summing to 6.3 min.", "BoltzTraP2, band interpolation and Boltzmann transport, 4 runs (7 atoms, 6 bands): from 6 s (98 irreducible k-points) to 17 s (1,572 irreducible k-points) on 4 vCPUs (AMD EPYC), summing to 37 s.", "BoltzTraP2, band interpolation and Boltzmann transport, 2 runs (7 atoms, 6 bands): 89 s (4,446 irreducible k-points) and 13 min (12,546 irreducible k-points) on 32 vCPUs (Intel Xeon).", "Together these used 9.4 vCPU-hours."]}}